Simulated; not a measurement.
{"formula": "Y2IrPdIn4", "space_group": "Amm2", "property": "electric field gradients and quadrupole couplings", "method": {"name": "r²SCAN", "program": "our DFT code", "known_error": "These runs use's own PAW data, which differ from the ground state's."}, "notes": ["The gradients are for atoms at rest. Vzz is the tensor's principal value of largest size. A coupling is the size of eQVzz/h, for the isotope's tabulated quadrupole moment Q (Stone, IAEA, INDC(NDS)-0833, 2021). A site's number counts its element's sites in the structure's order.", "Spin–orbit coupling is left out, which can move the gradients at and beside Ir and In. In our tests it moved some heavy elements' by next to nothing, and Bi's in Bi₂Se₃ by over half."], "caution": "Some of these results are doubtful; see the notes after them.", "structure": {"cell": {"a": 7.611, "b": 4.411, "c": 10.437}, "sites": [["Y", "2a", 0, 0, 0], ["Y", "2b", 0.5, 0, 0.1442], ["Ir", "2a", 0, 0, 0.2872], ["Pd", "2b", 0.5, 0, 0.8601], ["In", "4c", 0.1995, 0, 0.7136], ["In", "4c", 0.2997, 0, 0.433]], "relaxed_in": "r²SCAN", "starting_structure": "a calculated one from the Open Quantum Materials Database"}, "values": {"sites": {"Y1": {"Vzz_1e21_V_per_m2": -9.15, "asymmetry": 0.95}, "Y2": {"Vzz_1e21_V_per_m2": 6.28, "asymmetry": 0.7}, "Ir": {"Vzz_1e21_V_per_m2": 8.58, "asymmetry": 0.97, "isotope": "191Ir", "quadrupole_coupling_size_MHz": 169, "highest_NQR_line_MHz": 97.1}, "Pd": {"Vzz_1e21_V_per_m2": 2.26, "asymmetry": 1.0, "isotope": "105Pd", "quadrupole_coupling_size_MHz": 36.0, "highest_NQR_line_MHz": 9.53}, "In1": {"Vzz_1e21_V_per_m2": 11.1, "asymmetry": 0.2, "isotope": "115In", "quadrupole_coupling_size_MHz": 207, "highest_NQR_line_MHz": 34.4}, "In2": {"Vzz_1e21_V_per_m2": 7.77, "asymmetry": 0.74, "isotope": "115In", "quadrupole_coupling_size_MHz": 145, "highest_NQR_line_MHz": 23.1}}}, "ground_state": {"method": "r²SCAN", "program": "our DFT code", "energy_above_hull_meV_per_atom": 7, "magnetic_order": "none"}, "notes_on_the_results": {"notes": ["By Löwdin's projections in our DFT code, Ir's d orbitals hold 8.20 electrons, and dxy + dx²−y² − (dxz + dyz)/2 − dz² is +0.08, with z along the axis of Vzz. These counts move charge from anions to cations, so they compare only between sites with like neighbours, and to about 0.03 electron. A positive imbalance makes Vzz more positive, but uneven p orbitals, which aren't counted, often outweigh it.", "The gradient at Pd is what is left of large parts that cancel. In our repeats of gradients over 0.3 × 10²¹ V/m² that passed our other checks, our DFT code's and VASP's sizes differed by over a quarter at 3 of 36 sites of Pd.", "The gradient at Ir is less sure than the known error says.", "At Y1, Y2, Pd, In1 and In2, a coarser mesh of k-points may change the gradient by up to a quarter, or by 0.04 × 10²¹ V/m² where it is small.", "Where the asymmetry is near 1, Vzz's sign and axis say little."]}, "run_times": {"this_property": ["Our DFT code, r²SCAN single point with electric field gradients (8 atoms, 2,240 k-points): 4.1 min on 4 vCPUs (Intel Xeon).", "Our DFT code, r²SCAN single point with electric field gradients on a coarser k-mesh as a check (8 atoms, 1,080 k-points): 59 s on 4 vCPUs (Intel Xeon).", "Our DFT code, r²SCAN single point (8 atoms, 540 k-points): 51 s on 4 vCPUs (AMD EPYC).", "Together these used 24 vCPU-minutes."]}}